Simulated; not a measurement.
{"formula": "NiIn(BO3)2", "space_group": "P-1", "property": "surface energy and band edges", "of": {"face": "(0 1 1)", "termination": "O, with O at 0.10 Å and NiInB2O2 at 0.84 Å beneath it as cut"}, "method": {"name": "r²SCAN+U (U = 2.4 eV on Ni) on a slab, with HSE06 for the band edges that are marked so", "program": "dft", "known_error": "Magnets with a gap are untested, and on ten faces of other crystals ionisation energies were on average 0.8 eV too low in r²SCAN and 0.4 eV off in HSE06, and up to 1.7 and 1.1 too low. No slab in those tests had a U."}, "notes": ["The slab was started in the crystal's magnetic order, and no other was tried at the face.", "The band edges are the crystal's own, and leave out the face's states in the gap.", "The moments are sizes, for each element's outermost atoms, however deep those lie. Each is within a sphere whose radius is about 0.4 of its atom's shortest bond, so a change in that bond at the face changes the value by that alone.", "The cut breaks 6.0 In–O (2.19 Å) and 6.0 Ni–O (2.11 Å) bonds per nm², for the two new faces together.", "In the slab's middle, the orbitals that have a U started from the crystal's own filling. Near its faces they went on from a thinner slab's, which had started from that too. The free atoms were slightly shaken. The outer ions' other fillings weren't searched, and one may lie lower.", "The slab is bare and stoichiometric. A learned potential (PET-OMat) chose its cut and starting positions, from which r²SCAN+U relaxed it, with its middle held. A reconstruction may have been missed.", "The remaining notes are on the crystal's structure and ground state.", "In our tests on oxides, the gap in r²SCAN with a U missed measured ones by 0.5 eV on average, and was about as often too wide as too narrow.", "r²SCAN+U can choose the wrong magnetic order, or give one to a crystal that really has none.", "With a U, an order of the d orbitals can distort a crystal far more than it really does."], "caution": "Some of these results are doubtful; see the notes after them.", "structure": {"cell": {"a": 4.61, "b": 4.672, "c": 5.579, "alpha": 90.05, "beta": 113.81, "gamma": 118.19}, "sites": [["Ni", "1a", 0, 0, 0], ["In", "1g", 0, 0.5, 0.5], ["B", "2i", 0.4955, 0.7519, 0.2261], ["O", "2i", 0.2046, 0.966, 0.7706], ["O", "2i", 0.2102, 0.7757, 0.2311], ["O", "2i", 0.4862, 0.4578, 0.2432]], "relaxed_in": "r²SCAN+U (U = 2.4 eV on Ni)", "starting_structure": "a calculated one from the Alexandria database", "slab": {"atoms": 120, "thickness_A": 16.8, "surface_cell": {"a": 8.64, "b": 8.59, "gamma": 115.3}}}, "values": {"surface_energy_J_per_m2": 0.69, "ionisation_energy_eV": 7.63, "electron_affinity_eV": 7.08, "ionisation_energy_hse06_eV": 8.52, "electron_affinity_hse06_eV": 6.47, "gap_at_face_eV": 0.4, "filled_surface_states_above_valence_top_eV": 0.15, "tensile_surface_stress_averaged_over_directions_N_per_m": 1.5, "outer_atoms_move_out_from_slab_middle_A": {"O": 0.03}, "moment_within_spheres_of_topmost_atoms_μB": {"Ni": 1.17}, "their_moment_within_spheres_in_the_crystal_μB": {"Ni": 1.12}}, "ground_state": {"method": "r²SCAN+U", "program": "dft", "energy_above_hull_meV_per_atom": 58, "magnetic_order": "antiferromagnetic"}, "notes_on_the_results": {"notes": ["In HSE06 the crystal and the slab may have their open shells in different states, so its band edges are less sure.", "The remaining notes are on the crystal's structure and ground state.", "The crystal's relaxation began in space group R-3 with 10 atoms in the primitive cell, and didn't keep that symmetry."]}, "run_times": {"this_property": ["The learned potential PET-OMat, first guess at the structure, which DFT may not use (20 atoms): 13 s on 4 vCPUs (Intel Xeon).", "The learned potential PET-OMat, screening and relaxations of candidate slabs, 4 runs: from 77 s (at most 96 atoms, 1 face) to 8.6 min (at most 96 atoms, 11 faces) on 16 vCPUs, summing to 19 min.", "r²SCAN+U relaxation in a fixed cell, 11 runs (spin-polarised): from 50 s (20 atoms, 156 k-points, 6 steps) to 21 min (100 atoms, 35 k-points, cell with vacuum, 12 steps) on 16 vCPUs (AMD EPYC), summing to 50 min.", "r²SCAN+U single point, 14 runs (spin-polarised): from 16 s (20 atoms, 156 k-points) to 14 min (100 atoms, 70 k-points, cell with vacuum) on 16 vCPUs (AMD EPYC), summing to 43 min.", "HSE06 single point with band energies (20 atoms, 48 k-points, bands at 2 k-points, spin-polarised): 57 s on 16 vCPUs (AMD EPYC).", "r²SCAN+U single point with band energies, 3 runs (spin-polarised): from 8 s (20 atoms, 48 k-points, bands at 1 k-point) to 6.7 min (120 atoms, 16 k-points, bands at 20 k-points, cell with vacuum) on 16 vCPUs (AMD EPYC), summing to 7.0 min.", "HSE06 single point, unfinished (60 atoms, 12 k-points, spin-polarised, cell with vacuum): 6.3 h on 16 vCPUs (AMD EPYC).", "HSE06 single point (80 atoms, 4 k-points, spin-polarised, cell with vacuum): 64 min on 32 vCPUs (AMD EPYC).", "Together these used 166 vCPU-hours.", "These runs were for 3 cuts of its faces together."]}}